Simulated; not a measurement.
{"formula": "MgFe(SeO4)2", "space_group": "I-4m2", "property": "dielectric response", "method": {"name": "r²SCAN+U (U = 2.5 eV on Fe) finite displacements for the vibrations and the Born charges, by forces and Berry phases, and HSE06 perturbation theory for the electronic permittivity, at 0 K, in its magnetic order and averaged over that order's domains", "program": "dft", "known_error": "In our tests of this method on magnetic insulators in which HSE06 gave a value, most of them with a U, the electronic permittivity was typically 5% from the measured one (12 crystals, whose mean errors reached 10%), and the static one typically 7% (15, many measured at room temperature, whose mean errors reached 21%)."}, "notes": ["Perturbation theory here doesn't take r²SCAN with spin, so the electronic permittivity is HSE06's, on the same structure.", "The indices and the reflectance, at normal incidence, hold well below the gap and above the vibrations, and the polarisability is by Clausius and Mossotti's relation. A single permittivity is a mean over directions, and the single index and the reflectance follow from the mean electronic permittivity. The principal indices are listed lowest first, and the birefringence is their spread.", "Tensors have x along a and y in the plane of a and b, and a Born tensor is that of the atom at its site's listed position, with a row for each direction of the field. An element's sites are numbered in the structure's order.", "The listed frequencies are harmonic, at Γ and transverse, with each degenerate set given once. Stability away from Γ wasn't calculated.", "The static permittivity is for a cell that keeps its shape, so it leaves out any part from a piezoelectric strain.", "The remaining notes are on the crystal's structure and ground state.", "In our tests on oxides, the gap in r²SCAN with a U missed measured ones by 0.5 eV on average, and was about as often too wide as too narrow.", "r²SCAN+U can choose the wrong magnetic order, or give one to a crystal that really has none."], "structure": {"cell": {"a": 6.816, "c": 6.03}, "sites": [["Mg", "2a", 0, 0, 0], ["Fe", "2c", 0, 0.5, 0.25], ["Se", "2b", 0, 0, 0.5], ["Se", "2d", 0, 0.5, 0.75], ["O", "8i", 0.1837, 0, 0.677], ["O", "8i", 0.3149, 0, 0.0749]], "relaxed_in": "r²SCAN+U (U = 2.5 eV on Fe)", "starting_structure": "a calculated one from the Alexandria database"}, "values": {"static_permittivity": 10.9, "electronic_permittivity": 3.14, "ionic_permittivity": 7.79, "refractive_index": 1.77, "principal_refractive_indices": [1.731, 1.731, 1.847], "birefringence": 0.116, "reflectance_below_the_gap": 0.077, "electronic_polarisability_Å3_per_formula_unit": 13.9, "static_permittivity_tensor": [[9.16, 0, 0], [0, 9.16, 0], [0, 0, 14.4]], "electronic_permittivity_tensor": [[3.0, 0, 0], [0, 3.0, 0], [0, 0, 3.41]], "born_charges_e": [{"site": "Mg", "mean": 2.56, "tensor": [[2.43, 0, 0], [0, 2.43, 0], [0, 0, 2.82]]}, {"site": "Fe", "mean": 2.7, "tensor": [[2.45, 0, 0], [0, 2.45, 0], [0, 0, 3.2]]}, {"site": "Se1", "mean": 3.47, "tensor": [[3.43, 0, 0], [0, 3.43, 0], [0, 0, 3.56]]}, {"site": "Se2", "mean": 3.35, "tensor": [[3.17, 0, 0], [0, 3.17, 0], [0, 0, 3.73]]}, {"site": "O1", "mean": -1.53, "tensor": [[-2.04, 0, -0.62], [0, -0.96, 0], [-0.37, 0, -1.59]]}, {"site": "O2", "mean": -1.49, "tensor": [[-1.84, 0, -0.45], [0, -0.9, 0], [-0.38, 0, -1.74]]}], "infrared_active_frequencies_cm-1": [70, 131, 151, 180, 198, 219, 231, 263, 323, 415, 463, 511, 839, 880, 899, 905], "permittivity_that_each_adds": [0.05, 0.05, 0.17, 2.98, 3.24, 0.13, 0.0, 0.01, 0.49, 0.0, 0.12, 0.0, 0.4, 0.0, 0.09, 0.05], "other_optical_frequencies_cm-1": [62, 200, 226, 334, 382, 448, 865, 879], "highest_polar_longitudinal_frequency_cm-1": 965}, "ground_state": {"method": "r²SCAN+U", "program": "dft", "energy_above_hull_meV_per_atom": 132, "magnetic_order": "antiferromagnetic"}, "notes_on_the_results": {"notes": ["Of the 7.79 that the ions add to the mean permittivity, 3.24 comes from the vibration at 198 cm⁻¹ (kinetic energy 56% Mg, 24% O and 17% Fe) and 2.98 from that at 180 cm⁻¹ (41% Mg, 34% Fe, 14% Se and 12% O). The lowest vibration that adds 0.1 or more is at 151 cm⁻¹ (53% Fe, 21% Se and 17% Mg), and adds 0.17. The polar vibrations' mean frequency, weighted by what each adds and taken over inverse squares, is 200 cm⁻¹. That leaves out those under 151 cm⁻¹, which together add only 0.10.", "The lowest optical vibration's kinetic energy is 100% O, and the highest one's 81% O and 19% Se.", "For comparison, the crystal was relaxed again and calculated wholly in PBEsol, with a U of 3.5 eV on Fe. Its volume there is 0.3% larger. Its gap on the k-mesh is then 1.42 eV. That gives a mean electronic permittivity of 3.60 and a static one of 11.6, with the lowest vibration at 54 cm⁻¹. That relaxation, and any run in PBEsol with phonons or Berry phases, count in this record's times, but not in its values."]}, "run_times": {"this_property": ["r²SCAN+U finite-difference Γ-point phonons with their ground state (24 atoms, 48 k-points, spin-polarised): 16 min on 16 vCPUs (Intel Xeon).", "r²SCAN+U single point with Berry-phase polarisation, 21 runs (24 atoms, 75 k-points, spin-polarised): 21 to 47 s each on 16 vCPUs, summing to 12 min.", "HSE06 single point (24 atoms, 18 k-points, spin-polarised): 3.3 min on 16 vCPUs (Intel Xeon).", "HSE06 DFPT permittivity and Born charges with their ground state (24 atoms, 18 k-points, further k-points of its own for the field's response, spin-polarised): 4.3 min on 32 vCPUs (Intel Xeon).", "PBEsol+U single point, 4 runs (24 atoms, spin-polarised): from 16 s (18 k-points, light settings) to 36 s (32 k-points) on 4 vCPUs (Intel Xeon), summing to 1.7 min.", "PBEsol+U single point (24 atoms, 144 k-points, spin-polarised): 15 s on 16 vCPUs (AMD EPYC).", "PBEsol+U search for the lowest filling of the orbitals, 2 runs (24 atoms, 16 k-points, spin-polarised, light settings): 18 to 84 s each on 4 vCPUs (Intel Xeon).", "PBEsol+U relaxation (24 atoms, 32 k-points, spin-polarised, 6 steps): 18 s on 16 vCPUs (Intel Xeon).", "PBEsol+U single point with band energies, 2 runs (24 atoms, 144 k-points, spin-polarised): 21 s (bands at 18 k-points) and 25 s (bands at 57 k-points) on 16 vCPUs.", "PBEsol+U DFPT Γ-point phonons, permittivity and Born charges with their ground state (24 atoms, 48 k-points, further k-points of its own for the field's response, spin-polarised): 1.9 min on 16 vCPUs (Intel Xeon).", "Together these used 12 vCPU-hours."]}}